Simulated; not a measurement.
{"formula": "La", "space_group": "P6_3/mmc", "property": "the elastic constants, and the bulk, shear and Young's moduli", "method": {"name": "small strains, starting from the crystal as relaxed in BEEF-vdW", "program": "VASP 6.6.1", "run_in": "BEEF-vdW", "as_run": ["VASP strained the relaxed crystal, in BEEF-vdW."], "in_general": "The cell is strained slightly along each independent direction, its atoms are relaxed, and the elastic constants are read from the stresses, in the ground state's own method and magnetic order. The moduli are Hill's means for a dense polycrystal at 0 K. They say how a perfect crystal gives at first, and nothing of when it yields or breaks. Our DFT code, VASP or ABINIT gives the forces and stresses, and our own scripts fit the constants to them. Outside our DFT code they also relax the atoms, and they correct VASP's stress for its cutoff."}, "notes": ["VASP strained the relaxed crystal, in BEEF-vdW."], "values": {"bulk_modulus_in_GPa": 26, "shear_modulus_in_GPa": 16, "Young's_modulus_in_GPa": 39}, "structure": {"cell": {"a": 3.782, "c": 12.121}, "sites": [["La", "2a", 0, 0, 0], ["La", "2c", "1/3", "2/3", 0.25]], "relaxed_in": "BEEF-vdW", "starting_structure": "a measured one from the Crystallography Open Database"}, "notes_on_the_results": {"notes": ["Elastic constants in GPa (atoms relaxed under strains of about 2%, x along a and y in the plane of a and b): C₁₁ = 47.8, C₁₂ = 18.5, C₁₃ = 11.0, C₃₃ = 53.5, C₄₄ = 14.0.", "A polycrystal, by Hill's mean: bulk modulus 25.5 GPa, shear modulus 15.6 GPa, Young's modulus 38.8 GPa, Poisson's ratio 0.25."]}, "run_times": {"this_calculation": ["The learned potential PET-OMat, finite-difference Hessian to precondition DFT's relaxation, 4 runs (4 atoms): 1 to 9 s each on 4 vCPUs (AMD EPYC), summing to 20 s.", "VASP, BEEF-vdW relaxation in a fixed cell for the elastic constants, 4 runs (4 atoms, 2,400 k-points): from 2.8 min (1 step) to 15 min (3 steps) on 16 vCPUs, summing to 30 min.", "Together these used 7.9 vCPU-hours."]}}